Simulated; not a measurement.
{"material": "P6₃/mmc La(0001) on Pmmn Cu₃Sn(100)", "family": "joints between two conductors", "design": {"substrate": "Cu3Sn", "film": "La", "fit": 1}, "method": "One abrupt interface between two stoichiometric slabs in vacuum, at 0 K, with the film strained to the substrate. Indices are on the axes of each space group's standard setting. Each crystal was relaxed beforehand in r²SCAN+rVV10 in VASP. The learned potential PET-MAD ranked its faces and endings, and with D3 chose the arrangement, and but for magnetic metals and some other magnets set the film's thinning and inner displacements and each slab's far face, which DFT holds as they are. r²SCAN+rVV10 in our DFT code (PAW, 480 eV, dipole correction) relaxed up to 6 Å on each side of the interface, and the same atoms of each slab alone, for up to three pairs of endings. The values are those of the pair with the highest work of separation less the cost of its two cuts, which is the potential's less what the bare slabs gain in DFT.", "check_against_measurements": {"summary": "The works were compared with published values for 30 pairs. The 6 pairs of solid elements, whose values rest on estimated surface energies, were 0.27 J/m² off (root mean square), but the 24 of a metal on a carbide, nitride or boride, mostly measured as liquid drops and then raised by 28% (the median by which the solid metals' calculated surface energies exceed their liquids' measured surface tensions), were 1.3 J/m² too high on average, and their differences hardly beat predicting none (1.15 against 1.26 J/m²). The work functions of 41 faces, nearly all of elements, were 0.31 eV off, and 0.11 eV too low on average. Works between other compounds, and the distance, are unchecked. About a fifth of the library was added after this comparison: most of its magnets, ordered alloys and semimetals, every crystal of over 24 atoms, and those with Pr, Nd or a noble gas.", "properties": {"work of separation": {"bar": "missed, with an error in a change of 1.18 J/m², against a bar of 0.45 and 1.44 for predicting no change", "least_change_taken_as_resolved": "1.45 J/m²"}, "contact potential": {"bar": "missed, with an error in a change of 0.41 eV, against a bar of 0.30 and 0.82 for predicting no change", "least_change_taken_as_resolved": "0.45 eV"}}}, "warnings": ["Nothing tests how far the two crystals would react in time, or whether this interface could be grown. Other faces, endings or oxygen contents can give very different values."], "caution": "Some of these results are doubtful; see the notes after them.", "substrate": {"formula": "Cu3Sn", "space_group": "Pmmn", "lattice_lengths_A": [4.282, 5.459, 4.757], "face": "(100)", "cells_in_the_ending": 1, "outer_planes_before_relaxing": "Cu₃Sn, Cu₃Sn at 2.1 Å", "on_the_relaxed_bare_face": "each element's outermost atom lies at a depth of 0.0 Å for Sn and 0.3 Å for Cu", "bare_work_function_eV": 4.76}, "film": {"formula": "La", "space_group": "P6_3/mmc", "lattice_lengths_A": [3.75, 3.75, 11.956], "face": "(0001)", "cells_in_the_ending": 1, "outer_planes_before_relaxing": "La, La at 3.0 Å", "note": "The lattice lengths are the unstrained crystal's, and the bare levels the strained film's.", "bare_work_function_eV": 3.39}, "fit": "9 cells of La(0001) on 4 of Cu₃Sn(100), with [2-1-10] along [010], in 103.9 Å² and 132 atoms; the film is strained by −2.4% and −2.9% in the plane and +3.8% along its normal", "values": {"work_of_separation_J_per_m2": 2.28, "shortest_distance_across_A": 2.89, "contact_potential_eV": -1.37}, "standard_errors": {}, "definitions": {"work_of_separation_J_per_m2": "The energy to part the interface into two relaxed slabs, with the film still strained.", "shortest_distance_across_A": "The shortest distance between an atom of the substrate and one of the film.", "contact_potential_eV": "The film's work function less the substrate's, on the bare faces that join."}, "search": ["the learned potential PET-MAD, with D3's dispersion, relaxed 32 placings, and has a work of separation of 2.41 J/m² for this one", "Cu₃Sn ends, before relaxing and in one cell of its face, in Cu₃Sn, Cu₃Sn at 2.1 Å", "La ends, before relaxing and in one cell of its face, in La, La at 3.0 Å"], "other_endings": [], "bonding": "shortest distance across 2.89 Å (La–Cu, the film's atom first); contacts within 1.17 times their covalent radii and 0.7 Å of both atoms' shortest: La–Cu 22.1 per nm² at 2.89–3.70 Å, La–Sn 7.7 per nm² at 3.14–3.60 Å", "structure": {"cell_A": [[0.0, 10.919, 0.0], [-9.513, -5.459, 0.0], [0.0, 0.0, 35.84]], "symbols": "Cu Cu Cu Sn Cu Cu Cu Sn Cu Cu Cu Sn Cu Cu Cu Sn Cu Cu Cu Sn Cu Cu Cu Sn Cu Cu Cu Sn Cu Cu Cu Sn Cu Cu Cu Sn Cu Cu Cu Sn Cu Cu Cu Sn Cu Cu Cu Sn Cu Cu Cu Sn Cu Cu Cu Sn Cu Cu Cu Sn Cu Cu Cu Sn Cu Cu Cu Sn Cu Cu Cu Sn Cu Cu Cu Sn Cu Cu Cu Sn Cu Cu Cu Sn Cu Cu Cu Sn Cu Cu Cu Sn Cu Cu Cu Sn La La La La La La La La La La La La La La La La La La La La La La La La La La La La La La La La La La La La", "substrate_atoms": 96, "positions_from_the_learned_potential_A": [[-0.94, 0.0, 7.12], [-3.13, 1.41, 7.11], [-3.13, 4.05, 7.11], [-0.77, 2.73, 6.78], [-3.89, 2.73, 9.18], [-1.6, 1.42, 9.17], [-1.6, 4.04, 9.17], [-3.98, 0.0, 9.18], [-0.96, -0.0, 11.28], [-3.12, 1.39, 11.3], [-3.12, 4.07, 11.3], [-0.75, 2.73, 11.34], [-3.77, 2.73, 13.46], [-1.62, 1.36, 13.5], [-1.61, 4.09, 13.49], [-4.0, 0.03, 13.41], [-0.87, 0.02, 15.67], [-3.14, 1.36, 15.66], [-3.14, 4.11, 15.65], [-0.78, 2.73, 15.68], [-4.0, 2.78, 17.84], [-1.73, 1.43, 17.87], [-1.71, 4.07, 17.87], [-3.98, -0.06, 17.88], [-0.94, 5.46, 7.12], [-3.13, 6.87, 7.11], [-3.13, -1.41, 7.11], [-0.77, 8.19, 6.78], [-3.89, 8.19, 9.18], [-1.6, 6.88, 9.17], [-1.6, 9.5, 9.17], [-3.98, 5.46, 9.18], [-0.96, 5.46, 11.28], [-3.12, 6.85, 11.3], [-3.12, -1.39, 11.3], [-0.75, 8.19, 11.34], [-3.71, 8.19, 13.42], [-1.62, 6.76, 13.44], [-1.62, 9.61, 13.44], [-3.99, 5.43, 13.4], [-0.87, 5.44, 15.67], [-3.1, 6.72, 15.53], [-3.1, -1.27, 15.54], [-0.81, 8.17, 15.54], [-3.97, 8.19, 17.36], [-1.69, 6.89, 17.78], [-1.63, 9.44, 17.74], [-4.05, 5.53, 17.85], [-5.69, 5.46, 7.12], [-7.88, -4.05, 7.11], [-7.89, -1.41, 7.11], [-5.52, -2.73, 6.78], [-8.65, -2.73, 9.18], [-6.36, 6.88, 9.17], [-6.36, -1.42, 9.17], [-8.73, 5.46, 9.18], [-5.71, 5.46, 11.28], [-7.87, -4.07, 11.3], [-7.87, -1.39, 11.3], [-5.51, -2.73, 11.34], [-8.57, -2.72, 13.48], [-6.44, 6.72, 13.37], [-6.43, -1.24, 13.37], [-8.79, 5.44, 13.4], [-5.64, 5.44, 15.49], [-7.91, -4.19, 15.51], [-7.89, -1.26, 15.53], [-5.57, -2.71, 15.3], [-8.34, -2.73, 17.53], [-6.28, 6.88, 17.44], [-6.23, -1.51, 17.6], [-8.7, 5.52, 17.87], [-5.69, 0.0, 7.12], [-7.88, 1.41, 7.11], [-7.89, 4.05, 7.11], [-5.52, 2.73, 6.78], [-8.65, 2.73, 9.18], [-6.36, 1.42, 9.17], [-6.36, 4.04, 9.17], [-8.73, 0.0, 9.18], [-5.71, -0.0, 11.28], [-7.87, 1.39, 11.3], [-7.87, 4.07, 11.3], [-5.51, 2.73, 11.34], [-8.57, 2.72, 13.46], [-6.42, 1.36, 13.45], [-6.41, 4.09, 13.44], [-8.79, 0.03, 13.41], [-5.65, 0.03, 15.59], [-7.9, 1.39, 15.63], [-7.94, 4.08, 15.59], [-5.5, 2.72, 15.54], [-8.76, 2.77, 17.8], [-6.34, 1.47, 17.74], [-6.38, 4.13, 17.59], [-8.68, -0.03, 17.83], [-1.18, 6.36, 29.06], [-0.13, 4.55, 26.2], [-1.61, 3.7, 23.33], [-0.0, 2.84, 20.18], [-1.18, 10.0, 29.06], [-0.13, 8.19, 26.2], [-1.76, 7.47, 23.28], [-0.37, 6.65, 20.54], [-1.18, 2.72, 29.06], [-0.13, 0.91, 26.2], [-1.79, 0.22, 23.32], [-0.69, 10.17, 20.56], [-4.35, 8.18, 29.06], [-3.3, 6.37, 26.2], [-4.85, 5.51, 23.03], [-3.05, 4.56, 20.69], [-4.35, 0.9, 29.06], [-3.3, -0.91, 26.2], [-4.86, -1.65, 22.91], [-3.54, 8.29, 20.17], [-4.35, 4.54, 29.06], [-3.3, 2.73, 26.2], [-4.99, 2.01, 23.35], [-3.48, 1.51, 20.6], [-7.52, -0.92, 29.06], [-6.47, -2.72, 26.2], [-7.98, -3.55, 22.91], [-6.48, 6.45, 20.26], [-7.52, 2.72, 29.06], [-6.47, 0.91, 26.2], [-8.13, 0.15, 22.96], [-6.5, -0.58, 20.35], [-7.52, 6.36, 29.06], [-6.47, 4.55, 26.2], [-8.1, 3.87, 23.08], [-6.77, 3.07, 20.34]], "relaxed_positions_A": [[-0.94, 0.0, 7.12], [-3.13, 1.41, 7.11], [-3.13, 4.05, 7.11], [-0.77, 2.73, 6.78], [-3.89, 2.73, 9.18], [-1.6, 1.42, 9.17], [-1.6, 4.04, 9.17], [-3.98, 0.0, 9.18], [-0.96, -0.0, 11.28], [-3.12, 1.39, 11.3], [-3.12, 4.07, 11.3], [-0.75, 2.73, 11.34], [-3.79, 2.73, 13.48], [-1.62, 1.37, 13.5], [-1.63, 4.09, 13.49], [-3.99, 0.02, 13.42], [-0.87, 0.0, 15.67], [-3.13, 1.34, 15.67], [-3.12, 4.11, 15.66], [-0.79, 2.73, 15.69], [-3.92, 2.75, 17.9], [-1.66, 1.37, 17.89], [-1.68, 4.07, 17.89], [-4.01, -0.06, 17.86], [-0.94, 5.46, 7.12], [-3.13, 6.87, 7.11], [-3.13, -1.41, 7.11], [-0.77, 8.19, 6.78], [-3.89, 8.19, 9.18], [-1.6, 6.88, 9.17], [-1.6, 9.5, 9.17], [-3.98, 5.46, 9.18], [-0.96, 5.46, 11.28], [-3.12, 6.85, 11.3], [-3.12, -1.39, 11.3], [-0.75, 8.19, 11.34], [-3.71, 8.2, 13.44], [-1.61, 6.79, 13.46], [-1.62, 9.6, 13.46], [-3.98, 5.44, 13.4], [-0.88, 5.45, 15.68], [-3.1, 6.76, 15.56], [-3.1, -1.29, 15.58], [-0.78, 8.18, 15.61], [-3.99, 8.19, 17.46], [-1.67, 6.9, 17.83], [-1.63, 9.47, 17.81], [-4.03, 5.54, 17.83], [-5.69, 5.46, 7.12], [-7.88, -4.05, 7.11], [-7.89, -1.41, 7.11], [-5.52, -2.73, 6.78], [-8.65, -2.73, 9.18], [-6.36, 6.88, 9.17], [-6.36, -1.42, 9.17], [-8.73, 5.46, 9.18], [-5.71, 5.46, 11.28], [-7.87, -4.07, 11.3], [-7.87, -1.39, 11.3], [-5.51, -2.73, 11.34], [-8.59, -2.72, 13.48], [-6.43, 6.72, 13.39], [-6.44, -1.25, 13.39], [-8.79, 5.44, 13.41], [-5.62, 5.43, 15.52], [-7.91, -4.18, 15.52], [-7.89, -1.27, 15.55], [-5.56, -2.72, 15.34], [-8.41, -2.75, 17.59], [-6.3, 6.88, 17.48], [-6.27, -1.5, 17.6], [-8.67, 5.51, 17.84], [-5.69, 0.0, 7.12], [-7.88, 1.41, 7.11], [-7.89, 4.05, 7.11], [-5.52, 2.73, 6.78], [-8.65, 2.73, 9.18], [-6.36, 1.42, 9.17], [-6.36, 4.04, 9.17], [-8.73, 0.0, 9.18], [-5.71, -0.0, 11.28], [-7.87, 1.39, 11.3], [-7.87, 4.07, 11.3], [-5.51, 2.73, 11.34], [-8.58, 2.73, 13.47], [-6.4, 1.37, 13.47], [-6.41, 4.08, 13.46], [-8.79, 0.02, 13.42], [-5.64, 0.02, 15.6], [-7.89, 1.37, 15.63], [-7.9, 4.08, 15.61], [-5.49, 2.72, 15.6], [-8.67, 2.75, 17.85], [-6.36, 1.44, 17.78], [-6.34, 4.12, 17.68], [-8.69, -0.06, 17.84], [-0.58, 5.9, 29.29], [0.47, 4.09, 26.43], [-1.55, 3.82, 23.46], [-0.1, 2.81, 20.31], [-0.58, 9.54, 29.29], [0.47, 7.73, 26.43], [-1.76, 7.52, 23.35], [-0.26, 6.55, 20.61], [-0.58, 2.26, 29.29], [0.47, 0.45, 26.43], [-1.69, 0.22, 23.46], [-0.43, 10.14, 20.63], [-3.75, 7.72, 29.29], [-2.7, 5.91, 26.43], [-4.8, 5.66, 23.36], [-3.19, 4.55, 20.69], [-3.75, 0.44, 29.29], [-2.7, -1.37, 26.43], [-4.85, -1.56, 23.21], [-3.4, 8.32, 20.29], [-3.75, 4.08, 29.29], [-2.7, 2.27, 26.43], [-4.93, 2.08, 23.46], [-3.33, 1.33, 20.66], [-6.92, -1.38, 29.29], [-5.87, -3.18, 26.43], [-7.94, -3.37, 23.19], [-6.46, 6.49, 20.34], [-6.92, 2.26, 29.29], [-5.87, 0.45, 26.43], [-8.03, 0.25, 23.34], [-6.52, -0.62, 20.38], [-6.92, 5.9, 29.29], [-5.87, 4.09, 26.43], [-8.06, 3.92, 23.3], [-6.57, 2.98, 20.45]], "largest_force_eV_per_A": 0.078}, "notes_on_the_results": {"warnings": ["The joined cell has rearranged, moving an atom of La in La by 1.6 Å, and another search could end elsewhere."]}, "run_times": ["structure search with the learned potential PET-MAD and D3 (132 atoms): 436 s on 16 vCPUs (AMD EPYC).", "r²SCAN+rVV10 relaxation of a slab in our DFT code, 2 runs (96 to 132 atoms): 211 to 2,868 s each on 16 vCPUs (Intel Xeon).", "r²SCAN+rVV10 single point of a slab in our DFT code (132 atoms): 362 s on 60 vCPUs (AMD EPYC).", "r²SCAN+rVV10 single point of a slab in our DFT code (96 atoms): 261 s on 16 vCPUs (Intel Xeon).", "r²SCAN+rVV10 relaxation of a slab in our DFT code (36 atoms): 267 s on 16 vCPUs (AMD EPYC).", "r²SCAN+rVV10 single point of a slab in our DFT code (36 atoms): 284 s on 16 vCPUs (Intel Xeon)."]}